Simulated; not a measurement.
{"formula": "KAuTe2", "space_group": "P4/mbm", "property": "band gap", "method": {"name": "HSE06, without phonons or spin–orbit coupling, but for the values that name the coupling", "program": "dft", "known_error": "In our tests on 150 semiconductors to which it gave 1 to 4 eV, HSE06 missed the measured gap by 0.3 eV on average, and was up to about 1 eV too narrow in ionic ones."}, "notes": ["HSE06's band edges were sought on its k-mesh, at points where the ground state's bands lie at or near their edges, and where its own levels pointed to a narrower gap. So a place that symmetry doesn't fix is usually taken from those bands, and is only rough.", "The change that spin–orbit coupling makes to the gap is from HSE06 made self-consistent with it.", "In our tests on 16 gaps under 4 eV, HSE06 with the coupling was 0.2 eV narrower than measured on average, and it can be 1 eV narrower in an ionic crystal.", "Coordinates of k are in the reciprocal axes of the conventional cell."], "structure": {"cell": {"a": 8.104, "c": 3.979}, "sites": [["K", "2a", 0, 0, 0], ["Au", "2d", 0, 0.5, 0], ["Te", "4h", 0.1553, 0.6553, 0.5]], "relaxed_in": "r²SCAN+rVV10", "starting_structure": "a calculated one from the Alexandria database"}, "values": {"band_gap_eV": 1.21, "gap_type": "indirect", "valence_top_at": "Γ", "conduction_bottom_at": "near k = (0.4, 0.39, 0.21)", "least_direct_gap_eV": 1.52, "least_direct_gap_at": "near k = (0.08, 0, 0.19)", "band_gap_with_spin_orbit_eV": 0.94, "least_direct_gap_with_spin_orbit_eV": 1.35}, "ground_state": {"method": "r²SCAN+rVV10", "program": "dft", "energy_above_hull_meV_per_atom": 0, "band_gap_eV": 0.79, "band_gap_with_spin_orbit_eV": 0.73, "magnetic_order": "none"}, "run_times": {"this_property": ["HSE06 single point with band energies, 2 runs (8 atoms): 9 s (12 k-points, bands at 2 k-points) and 25 s (64 k-points, bands at 5 k-points) on 16 vCPUs (AMD EPYC).", "HSE06+SOC single point with band energies (8 atoms, 12 k-points, bands at 2 k-points): 52 s on 16 vCPUs (AMD EPYC).", "Together these used 23 vCPU-minutes."]}}